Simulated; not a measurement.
{"formula": "CdZn4S5", "space_group": "P3m1", "property": "band gap under pressure", "method": {"name": "r²SCAN, from cells of slightly less and more volume with the shape and atoms relaxed, at 0 K", "program": "dft", "known_error": "In our tests of r²SCAN on nine mostly stiff crystals without moments, the gap's dE/d ln V was on average 1.0 eV from the measured one and its dE/dP 7 meV per GPa, though a soft crystal's error per GPa can be many times that."}, "notes": ["The remaining notes are on the crystal's structure and ground state.", "The gap in r²SCAN is typically 20 to 30% too narrow, by our tests."], "values": {"gap_slope_with_pressure_meV_per_GPa": 20.8, "gap_slope_with_log_volume_eV": -1.51, "least_direct_gap_slope_with_log_volume_eV": -1.51, "hydrostatic_bulk_modulus_GPa": 72.8}, "structure": {"cell": {"a": 3.864, "c": 31.972}, "sites": [["Cd", "1a", 0, 0, 0], ["Cd", "1a", 0, 0, 0.2094], ["Zn", "1a", 0, 0, 0.4092], ["Zn", "1a", 0, 0, 0.6029], ["Zn", "1a", 0, 0, 0.7966], ["Zn", "1b", "1/3", "2/3", 0.1027], ["Zn", "1b", "1/3", "2/3", 0.3123], ["Zn", "1b", "1/3", "2/3", 0.506], ["Zn", "1b", "1/3", "2/3", 0.6998], ["Zn", "1b", "1/3", "2/3", 0.8932], ["S", "1a", 0, 0, 0.0791], ["S", "1a", 0, 0, 0.2885], ["S", "1a", 0, 0, 0.4822], ["S", "1a", 0, 0, 0.676], ["S", "1a", 0, 0, 0.8697], ["S", "1b", "1/3", "2/3", 0.1754], ["S", "1b", "1/3", "2/3", 0.3854], ["S", "1b", "1/3", "2/3", 0.5791], ["S", "1b", "1/3", "2/3", 0.7728], ["S", "1b", "1/3", "2/3", 0.9659]], "relaxed_in": "r²SCAN", "starting_structure": "a calculated one from the Materials Project"}, "ground_state": {"method": "r²SCAN", "program": "dft", "energy_above_hull_meV_per_atom": 23, "band_gap_eV": 1.97, "magnetic_order": "none"}, "notes_on_the_results": {"notes": ["With 2% less and more volume (steps of 0.02 in ln V), and the shape and atoms relaxed, the pressure changes by +1.52 and −1.39 GPa, which is a bulk modulus of 72.8 GPa. Each 1% of volume changes a by 0.36% and c by 0.28%.", "The r²SCAN gap changes by +29 meV when squeezed and by −31 meV when stretched, so dE/d ln V is −1.51 eV and dE/dP is 20.8 meV per GPa.", "The gap stays direct, so the least direct gap has nearly the same slope."]}, "run_times": {"this_property": ["r²SCAN relaxation in a fixed cell, 5 runs (20 atoms, 144 k-points): from 16 s (1 step) to 33 s (5 steps) on 16 vCPUs (AMD EPYC), summing to 1.8 min.", "r²SCAN single point with band energies, 3 runs (20 atoms, 36 k-points, bands at 19 k-points): 24 to 27 s each on 4 vCPUs (AMD EPYC), summing to 76 s.", "Together these used 34 vCPU-minutes."]}}